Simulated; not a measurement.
{"formula": "Nb0.722V0.278Si2", "space_group": "P6_222", "property": "random alloy", "of": {"alloy": "Nb1-xVxSi2", "x": 0.278}, "method": {"name": "r²SCAN on a special quasirandom cell of 54 atoms, at 0 K and without the entropy of mixing", "program": "The DFT code, and icet 4.0 for the arrangement", "known_error": "We have no test on such alloys, and in our tests on eight alloys of two metals, the mixing energy missed the measured or fitted one by 17 meV per atom on average, and by 48 in Cu–Au."}, "notes": ["The distances are means over each shared site's 10 nearest atoms.", "The formation energy is relative to bcc Nb, bcc V and diamond Si."], "values": {"mixing_energy_meV_per_atom": 20.4, "interaction_parameter_eV_per_shared_site": 0.305, "formation_energy_eV_per_atom": -0.495, "net_spin_moment_μB_per_atom": 0.0, "density_g_per_cm3": 5.42, "volume_Å3_per_atom": 14.03, "volume_above_vegards_law_percent": 0.5, "mean_nearest_neighbour_distances_Å": {"Nb–Si": 2.69, "V–Si": 2.63}}, "structure": {"cell": {"a": 4.73, "c": 6.517}, "sites": [[{"Nb": 0.722, "V": 0.278}, "3c", 0.5, 0, 0], ["Si", "6i", 0.1595, 0.319, 0]], "relaxed_in": "r²SCAN", "starting_structure": "one between the relaxed NbSi2 and VSi2, both begun in the structure of NbSi2, which is a measured one from the Crystallography Open Database"}, "ground_state": {"method": "r²SCAN", "program": "dft", "energy_above_hull_meV_per_atom": 20}, "notes_on_the_results": {"notes": ["The mixing energy takes the end members on the cell's own k-points, and would be 20.4 meV per atom with them on their usual meshes. In our tests on small cells of metals, the k-points left errors of up to 4 meV per atom in the mixing energy.", "The cell's spins were started in the ferromagnetic order that was found for VSi2. No other start was tried, so a lower state may exist, and a real alloy's spins may be disordered. The mixing energy is taken from each end member's own lowest state, which for NbSi2 has no moments.", "The cell ended with next to no moment.", "The structure is the supercell's average, in NbSi2's symmetry, and the atoms lie up to 0.09 Å from its sites. A learned potential took the relaxation's first steps, and DFT finished it."]}, "run_times": {"this_property": ["r²SCAN single point, 5 runs (9 atoms): from 7 s (384 k-points, light settings) to 12 s (968 k-points) on 4 vCPUs (AMD EPYC), summing to 50 s.", "r²SCAN relaxation (9 atoms, 384 k-points, 4 steps): 10 s on 4 vCPUs (AMD EPYC).", "r²SCAN single point with band energies (9 atoms, 384 k-points, bands at 152 k-points): 21 s on 4 vCPUs (AMD EPYC).", "The learned potential PET-OMat, first guess at the structure, which DFT may not use (9 atoms): 9 s on 4 vCPUs (AMD EPYC).", "r²SCAN single point, 11 runs: from 5 s (9 atoms, 384 k-points, light settings) to 33 s (9 atoms, 648 k-points, spin-polarised) on 4 vCPUs (AMD EPYC), summing to 3.0 min.", "r²SCAN single point, 4 runs: from 11 s (18 atoms, 192 k-points, spin-polarised, light settings) to 83 s (54 atoms, 108 k-points) on 16 vCPUs (AMD EPYC), summing to 2.0 min.", "r²SCAN relaxation (9 atoms, 384 k-points, 5 steps): 12 s on 4 vCPUs (AMD EPYC).", "r²SCAN relaxation, 3 runs: from 7 s (9 atoms, 968 k-points, 4 steps) to 4.2 min (54 atoms, 60 k-points, spin-polarised, 5 steps) on 16 vCPUs (AMD EPYC), summing to 7.9 min.", "r²SCAN single point with band energies (9 atoms, 968 k-points, bands at 182 k-points, spin-polarised): 14 s on 16 vCPUs (AMD EPYC).", "The learned potential PET-OMat, relaxations of the shaken end members, with the choice of their supercell (54 atoms): 23 s on 4 vCPUs (AMD EPYC).", "icet and the learned potential PET-OMat, search for a special quasirandom structure, and its relaxation to start DFT from (54 atoms): 22 s on 4 vCPUs (AMD EPYC).", "Together these used 3.1 vCPU-hours.", "Its runs, timed or not, include those on its pure end members."]}}